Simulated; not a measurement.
{"formula": "Hg3Se2S", "space_group": "Cc", "property": "a calculation that gave no result", "of": {"calculation": "the study of a defect", "settings": {"put": "vacancy", "on": "Se", "light": true}}, "method": {"name": "the study of a defect, for the crystal as relaxed in r²SCAN+rVV10", "program": "dft"}, "caution": "The crystal's structure or ground state is in some doubt; see the notes after the results.", "structure": {"cell": {"a": 7.42, "b": 12.857, "c": 7.419, "beta": 109.44}, "sites": [["Hg", "4a", 0, 0.0778, 0], ["Hg", "4a", 0.0017, 0.2431, 0.5148], ["Hg", "4a", 0.0131, 0.4165, 0.0179], ["Se", "4a", 0.3795, 0.0848, 0.1369], ["Se", "4a", 0.3805, 0.2529, 0.6354], ["S", "4a", 0.3791, 0.4192, 0.1351]], "relaxed_in": "r²SCAN+rVV10", "starting_structure": "a calculated one from the Alexandria database"}, "ground_state": {"method": "r²SCAN+rVV10", "program": "dft", "energy_above_hull_meV_per_atom": 32, "magnetic_order": "none"}, "notes_on_the_results": {"notes": ["The crystal has no gap in HSE06, so its defects have no levels.", "The remaining notes are on the crystal's structure and ground state.", "The ground state's bands, in r²SCAN+rVV10, touch or overlap only slightly, and that functional can close a real gap."]}, "run_times": {"this_calculation": ["r²SCAN single point (12 atoms, 3×3×3 k-mesh): 15 s on 4 vCPUs (AMD EPYC).", "r²SCAN single point (12 atoms, 288 k-points): 30 s on 16 vCPUs (AMD EPYC).", "r²SCAN single point with band energies, 2 runs (12 atoms, 135 k-points): 19 s (bands at 5 k-points) and 37 s (bands at 211 k-points) on 16 vCPUs (AMD EPYC).", "HSE06 single point (12 atoms, 60 k-points): 3.3 min on 16 vCPUs (AMD EPYC).", "Together these used 76 vCPU-minutes."]}}